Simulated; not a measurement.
{"formula": "NaSnVO5", "space_group": "C2/c", "property": "band gap", "method": {"name": "HSE06, without phonons or spin–orbit coupling, but for the values that name the coupling", "program": "dft", "known_error": "In our tests on 25 oxides of early transition metals to which it gave 2 to 4 eV, HSE06 missed the measured gap, mostly an edge of absorption, by 0.4 eV on average, and was usually too wide."}, "notes": ["The change that spin–orbit coupling makes to the gap is from HSE06 made self-consistent with it.", "Coordinates of k are in the reciprocal axes of the conventional cell."], "values": {"band_gap_eV": 3.82, "gap_type": "direct", "valence_top_at": "zone-boundary point k = (0, 1, 0)", "conduction_bottom_at": "zone-boundary point k = (0, 1, 0)", "least_direct_gap_eV": 3.82, "band_gap_with_spin_orbit_eV": 3.83, "least_direct_gap_with_spin_orbit_eV": 3.83}, "structure": {"cell": {"a": 6.953, "b": 9.09, "c": 7.266, "beta": 113.26}, "sites": [["Na", "4e", 0, 0.3285, 0.25], ["Sn", "4a", 0, 0, 0], ["V", "4e", 0, 0.677, 0.25], ["O", "4e", 0, 0.0811, 0.25], ["O", "8f", 0.103, 0.2108, 0.6227], ["O", "8f", 0.1857, 0.4361, 0.9133]], "relaxed_in": "r²SCAN", "starting_structure": "a calculated one from the Alexandria database"}, "ground_state": {"method": "r²SCAN", "program": "dft", "energy_above_hull_meV_per_atom": 21, "band_gap_eV": 2.63, "band_gap_with_spin_orbit_eV": 2.63, "magnetic_order": "none"}, "run_times": {"this_property": ["HSE06 single point with band energies, 2 runs (16 atoms): 15 s (3×3×3 k-mesh, bands at 1 k-point) and 25 s (45 k-points, bands at 5 k-points) on 16 vCPUs (Intel Xeon).", "HSE06+SOC single point with band energies (16 atoms, 3×3×3 k-mesh, bands at 1 k-point): 2.6 min on 16 vCPUs (Intel Xeon).", "Together these used 52 vCPU-minutes."]}}